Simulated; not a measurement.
{"formula": "V2Ni9Zn", "space_group": "P4/mmm", "property": "optical response and colour of a metal", "method": {"name": "r²SCAN", "program": "dft", "known_error": "In our tests on 21 metals, its reflectance near 633 nm missed the measured one by 4 percentage points in the median, but by 19 to 28 in copper, TiN and AuAl₂, and in an earlier test by 38 in VN."}, "notes": ["The spectrum is that of independent particles, without local fields or spin–orbit coupling. The free electrons' damping isn't calculated, but taken as 0.1 eV. The transitions between bands are smeared by 0.1 eV, and their lifetimes, which would smooth peaks and dips, are left out.", "A reflectance is a flat surface's at normal incidence, and the colour is that of its mirror reflection in daylight. They and ε are means over polarisations. The film is free-standing and has that mean ε, and the sunlight is AM1.5G. The sphere is far smaller than the wavelength, and a value for a range is a mean over photon energy.", "The lowest plasmon is taken as the first energy at which ε₁ rises through zero with an ε₂ under 2, or under 5 if that zero is sharp. The strongest peak of energy loss can lie far higher. Over 8 eV ε₁ often grazes zero, so the plasmon can be many eV wide, and another zero could have counted. Its energy hasn't been tested against measurement."], "values": {"unscreened_plasma_energy_of_free_electrons_eV": 2.06, "least_unscreened_plasma_energy_over_polarisations_eV": 1.89, "polarisation_of_plasmon_and_onset": "across c", "lowest_plasmon_eV": 12.12, "interband_onset_eV": null, "reflectance_percent": {"450 nm": 70, "550 nm": 70, "633 nm": 69, "650 nm": 70}, "permittivity_at_633_nm": {"ε1": -11, "ε2": 44}, "interband_ε2": {"0.5 eV": 43, "0.75 eV": 71, "1 eV": 69, "1.25 eV": 61, "1.5 eV": 63, "2 eV": 42, "3 eV": 16, "5 eV": 6.3}, "plasmonic_quality_−ε1/ε2_at_633_nm": 0.24, "colour_CIELAB": {"L*": 87, "a*": -1, "b*": 0, "C*": 1}, "sunlight_absorbed_by_an_opaque_piece_percent": 31, "daylight_through_a_10_nm_film_percent": 10, "width_of_hyperbolic_range_eV": 0.0, "absorption_of_a_small_sphere_in_water_um2_per_um3": {"400 to 700 nm": 8.9, "700 to 1350 nm": 2.1}, "mean_interband_ε2_from_800_to_2500_nm": 64}, "structure": {"cell": {"a": 3.521, "c": 10.528}, "sites": [["V", "2g", 0, 0, 0.3278], ["Ni", "1c", 0.5, 0.5, 0], ["Ni", "2e", 0, 0.5, 0.5], ["Ni", "2h", 0.5, 0.5, 0.3362], ["Ni", "4i", 0, 0.5, 0.1719], ["Zn", "1a", 0, 0, 0]], "relaxed_in": "r²SCAN", "starting_structure": "a calculated one from the Alexandria database"}, "ground_state": {"method": "r²SCAN", "program": "dft", "energy_above_hull_meV_per_atom": 4, "magnetic_order": "none"}, "notes_on_the_results": {"notes": ["The free electrons' plasma energy is 2.06 eV (2.1 across c and 1.9 along c). The plasmon is given for light polarised across c, where the crystal conducts best. That polarisation's ε₁ first rises through zero at 0.21 eV, but with an ε₂ of 63 that is too damped to count as a plasmon. The lowest zero that is sharp, or has little loss, is the plasmon at 12.12 eV.", "Up to 8 eV, the mean ε₂ of the transitions between bands has a local peak of 69 at 0.8 eV. For light polarised across c, the ε₂ of the transitions between bands is already over 1 at 0.3 eV, the lowest energy that is looked at, so no onset is given. A clear window, in which it stays under 1 just above the plasmon, is looked for only where the plasmon lies under 5 eV.", "The absorption of a small sphere of it in water has no strong, clear peak between 0.5 and 5 eV, but rises to 84 μm² per μm³ by 5 eV. The sphere's plasmon needs ε₁ near −3.5 and a small ε₂.", "From 1.59 eV to 1.69 eV, ε₁ is negative for one polarisation and positive for another. But to count as hyperbolic it has to be larger in size than ε₂ in both, and no such range is 0.05 eV wide. Within that stretch it comes nearest at 1.66 eV, where ε is −4.1 + 58i across c and 5.5 + 68i along c."]}, "run_times": {"this_property": ["r²SCAN single point with independent-particle optics (12 atoms, 432 k-points, 201 bands, k·p interpolation between the k-points): 3.6 min on 4 vCPUs (AMD EPYC)."]}}